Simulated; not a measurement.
{"formula": "MgNi2O3", "space_group": "P-3m1", "property": "quasiparticle band gap", "method": {"name": "G₀W₀ from r²SCAN, without phonons or spin–orbit coupling, but for the values that name the coupling", "program": "VASP 6.6.1", "known_error": "In our tests on 16 magnetic insulators of 3d metals, G₀W₀ from r²SCAN missed the measured gap, mostly an optical one, by 0.35 eV on average and by 1.1 at worst, and was usually too narrow."}, "notes": ["The d orbitals of Ni are filled as in the ground state, but neither r²SCAN nor G₀W₀ has a U.", "Excitations within a partly filled d shell can absorb light far below this gap.", "VASP gives the quasiparticle levels, in the ground state's magnetic order, and our own scripts extrapolate them in k-points and basis and interpolate them between k-points.", "Coordinates of k are in the reciprocal axes of the conventional cell.", "The remaining notes are on the crystal's structure and ground state.", "r²SCAN+U can choose the wrong magnetic order, or give one to a crystal that really has none."], "caution": "The crystal's structure or ground state is in some doubt; see the notes after the results.", "structure": {"cell": {"a": 2.971, "c": 7.21}, "sites": [["Mg", "1a", 0, 0, 0], ["Ni", "2d", "1/3", "2/3", 0.3329], ["O", "1b", 0, 0, 0.5], ["O", "2d", "1/3", "2/3", 0.8353]], "relaxed_in": "r²SCAN+U (U = 2.4 eV on Ni)", "starting_structure": "a calculated one from the Open Quantum Materials Database"}, "values": {"band_gap_eV": 4.42, "gap_type": "indirect", "valence_top_at": "near k = (0, 0.4, 0.2)", "conduction_bottom_at": "Γ", "least_direct_gap_eV": 4.6, "least_direct_gap_at": "near k = (0.2, 0, 0.47)", "numerical_error_eV": 0.13, "band_gap_with_spin_orbit_eV": 4.42, "band_gap_in_r²SCAN_eV": 2.79, "quasiparticle_weight_at_valence_top": 0.67, "quasiparticle_weight_at_conduction_bottom": 0.81}, "ground_state": {"method": "r²SCAN+U", "program": "our DFT code", "energy_above_hull_meV_per_atom": 11, "band_gap_eV": 3.85, "magnetic_order": "antiferromagnetic"}, "notes_on_the_results": {"notes": ["In r²SCAN+U the valence-band top lies elsewhere, at A.", "By their charge within the atoms' spheres, at the nearest k-points that were calculated, the states at the top are 80% Ni d and 14% O p, and those at the bottom 26% O s and 18% Ni s. At the bottom, most of the charge lies between the spheres. At the k-points that were calculated, the lowest empty level with 35% or more of its charge in d orbitals lies 0.14 eV above the bottom. It has 79% in them, with most on Ni. In r²SCAN a d level is the lowest. In these runs r²SCAN's own gap is 2.79 eV, and these two states lie 3.59 eV apart in it. The electrons' permittivity ε∞, in the RPA on r²SCAN's orbitals, is 4.8 on the finest mesh. The quasiparticles' weights Z are 0.67 at the top and 0.81 at the bottom.", "Convergence: meshes of 18 and 32 k-points, with the screening and the empty bands cut off at 100 eV, put the two edge states 4.41 eV apart. Extrapolating the mesh changes that by +0.01 eV, and extrapolating the basis by 0.00 eV. These steps are numerical, and only their sum is G₀W₀'s gap. The basis's effect was found on a coarse mesh, with cutoffs of up to 400 eV, and carried to these states by a fit on their orbitals. The gap's numerical error is about ±0.13 eV, mostly from the basis.", "With spin–orbit coupling and the spins along c, the gap is 4.42 eV and the lowest empty d level lies 0.14 eV above the bottom. The shifts are those of like states in self-consistent r²SCAN+U, at the edges' k-points and others near them in energy. That run has a U of 4 eV, starts from the collinear filling of the d orbitals, and tries no other.", "The remaining notes are on the crystal's structure and ground state.", "Another structure of this formula, one from OQMD in space group Immm, lies 8 meV per atom below the crystal."]}, "run_times": {"this_property": ["Our DFT code, r²SCAN+U single point with band energies (6 atoms, 735 k-points, bands at 8 k-points, spin-polarised): 21 s on 4 vCPUs (Intel Xeon)."]}}